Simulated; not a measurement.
{"formula": "La2Pd2Pt4P", "space_group": "I4/mmm", "property": "plasma frequency and Fermi velocity", "method": {"name": "r²SCAN", "program": "The DFT code and BoltzTraP2 26.3.1", "known_error": "In our tests on 28 metals, its plasma frequencies missed the measured ones by 13% in the median and were mostly too high, most of all in the magnets Fe and FeSn, at 1.7 and 2.6 times the measured."}, "notes": ["BoltzTraP2 interpolated the bands from 288 irreducible k-points. The sums over the Fermi surface are at 300 K, without spin–orbit coupling. The plasma frequency is Drude's, unscreened. All electrons are taken to have one mean free path λ, which isn't calculated. Correlations that make electrons heavier are left out."], "values": {"plasma_frequency_eV": 3.99, "rms_fermi_velocity_1e5_m_per_s": 5.37, "resistivity_times_mean_free_path_1e-16_ohm_m2": 18.2, "lowest_plasma_frequency_eV": 2.52, "highest_plasma_frequency_eV": 4.55, "resistivity_times_mean_free_path_along_best_axis_1e-16_ohm_m2": 13.7, "resistivity_times_mean_free_path_along_worst_axis_1e-16_ohm_m2": 51.7}, "structure": {"cell": {"a": 6.246, "c": 8.698}, "sites": [["La", "4d", 0, 0.5, 0.25], ["Pd", "4e", 0, 0, 0.2731], ["Pt", "8h", 0.2666, 0.2666, 0], ["P", "2a", 0, 0, 0]], "relaxed_in": "r²SCAN", "starting_structure": "a calculated one from the Alexandria database"}, "ground_state": {"method": "r²SCAN", "program": "dft", "energy_above_hull_meV_per_atom": 90, "magnetic_order": "none"}, "notes_on_the_results": {"notes": ["The plasma frequency is 4.55 eV in the ab plane and 2.52 along c, with a root mean square of 3.99. On their own k-mesh, these sums have 0.40 states per eV and atom at the Fermi level.", "The resistivity times λ is 13.7 × 10⁻¹⁶ Ω m² in the ab plane and 51.7 along c, with a harmonic mean of 18.2."]}, "run_times": {"this_property": ["r²SCAN single point with band energies (9 atoms, 7×7×7 k-mesh, bands at 50 k-points): 20 s on 4 vCPUs (AMD EPYC).", "r²SCAN single point with band energies, 4 runs (9 atoms, 7×7×7 k-mesh): from 8 s (bands at 126 k-points) to 17 s (bands at 320 k-points) on 16 vCPUs (AMD EPYC), summing to 52 s.", "BoltzTraP2, band interpolation and Boltzmann transport, 3 runs (9 atoms): from 5 s (3 bands, 50 irreducible k-points) to 8 s (4 bands, 126 irreducible k-points) on 4 vCPUs (AMD EPYC), summing to 19 s.", "Together these used 16 vCPU-minutes."]}}